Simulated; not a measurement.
{"formula": "Tb2Co2Al", "space_group": "Immm", "property": "phonon-limited electrical resistivity", "method": {"name": "An attempt at harmonic phonons and their coupling to the electrons by linear response in r²SCAN, without spin–orbit coupling, and then at the Boltzmann equation, whose result our own script scales to the converged plasma energy", "program": "our DFT code", "known_error": "In our tests it gave 0.35 to 1.6 times the measured resistivities of 37 compounds, and typically 0.85 times, but no crystal in those tests has 4f moments."}, "notes": ["Spin fluctuations are left out, and if they are strong here they would add to the resistivity. The 4f moments of Tb, which would scatter the carriers too, are left out.", "The remaining notes are on the crystal's structure and ground state.", "Tb is calculated as trivalent, with its 4f electrons held in the core, so their moment and levels are left out. Its PAW file is pslibrary's, regenerated with an added f projector that was set by agreement with VASP.", "r²SCAN puts the magnetic metals Cr, Fe and Co too low in energy beside many of their compounds, so one that has been made can seem unstable, most of all where that element is among its competing phases.", "r²SCAN can give a metal moments that are too large, or that the real one lacks, and can choose the wrong order."], "caution": "Some of these results are doubtful; see the notes after them.", "values": {"resistivity_300K_microohm_cm": null}, "structure": {"cell": {"a": 4.12, "b": 5.332, "c": 8.542}, "sites": [["Tb", "4i", 0, 0, 0.2951], ["Co", "4g", 0, 0.2876, 0], ["Al", "2b", 0, 0.5, 0.5]], "relaxed_in": "r²SCAN", "starting_structure": "a calculated one from the Materials Project"}, "ground_state": {"method": "r²SCAN", "program": "our DFT code", "energy_above_hull_meV_per_atom": 12, "magnetic_order_without_4f_moments": "antiferromagnetic"}, "notes_on_the_results": {"notes": ["No value is given. The ground state has moments, which a run in PBEsol didn't keep, and this calculation is of the crystal without them.", "The run's numbers follow all the same. They may be far off.", "Our DFT code relaxed the crystal again in r²SCAN, where its volume is 2.7% smaller and its cell's proportions change by 4%. Linear response gave its harmonic phonons and their coupling to the electrons, on a mesh that stands for a supercell 12 Å wide. The electrons' smearing of 0.4 eV, with which the phonons were calculated, can hide a weak charge-density wave. For the sums over the Fermi surface, the phonons and their coupling were interpolated onto a much denser mesh.", "By the Boltzmann equation, phonons give a perfect crystal 70.2 μΩ cm at 300 K, as the inverse of its mean conductivity. It is 45.3 along a, 93.3 along b and 101 along c.", "Carriers, in r²SCAN: a plasma energy of 3.13 eV, 0.81 states per eV per atom at the Fermi level, and a root mean square speed of 0.29 × 10⁶ m/s. The plasma energy is a root mean square over directions. It is 3.72 along a, 2.91 along b and 2.67 along c.", "Scattering: λ = 0.68, and λ_tr = 0.60 with each collision counted by how much it turns the current. Half of λ_tr comes from phonons under 14.7 meV. The lifetime, by Drude's formula, is 7.09 fs.", "In μΩ cm, the resistivity is 1207 λ_tr over the square of the plasma energy in eV, times 0.97 for how fully 300 K excites the phonons, and times 0.98 for the rest: the current favours the states that scatter least, and the bands change within kT of the Fermi level. With only the temperature and the phonons' excitation changed, as in Ziman's formula, it rises by 0.354% per K at 300 K, and falls to 12.4 μΩ cm at 77 K, where that formula errs high. Half of the resistivity at 77 K comes from phonons under 12.7 meV.", "The mean free path, weighted by the current, is 2.92 nm. That is so short that a real crystal's resistivity would begin to saturate, below this value. A square wire 8 nm wide along a, the best of three directions at right angles, would have 54.8 μΩ cm, if its walls scatter every electron diffusely. Wires in other directions may differ: in our two tests on cubic metals, they gave up to 7% more in NiAl, and about twice as much in ReO₃.", "By Drude's formula, the resistivity is scaled from the plasma energy on the Fermi surface's mesh to the converged one. The mean free path isn't scaled, and its change with the mesh isn't given. With an eighth of the points on the mesh for the Fermi surface, the resistivity comes out within 1%, and the wire's differs by under 1%. The full mesh's density of states is within 3% of the converged one. The phonons' own mesh wasn't refined. At q = (0, 0.5, 0.5) and q = (0.5, 0, 0.5) in the reciprocal axes of the cell that is given, where a distortion would double the primitive cell, the phonons are merely interpolated, so an instability there could be missed.", "The remaining notes are on the crystal's structure and ground state.", "In its magnetic order, a distortion strains the crystal by up to 0.4% and shifts atoms by up to 0.02 Å, which is averaged out in the structure that is given."]}, "run_times": {"this_property": ["Our DFT code, r²SCAN single point, 2 runs (5 atoms): 4 s (120 k-points) and 18 s (1,152 k-points) on 4 vCPUs (Intel Xeon).", "Our DFT code, r²SCAN relaxation (5 atoms, 480 k-points, 7 steps): 18 s on 4 vCPUs (Intel Xeon).", "Our DFT code, r²SCAN DFPT electron–phonon coupling with its ground state, Boltzmann resistivity and Eliashberg equations (5 atoms, 432 k-points, 16-point q-mesh, 8,192-point fine k- and q-mesh): 17 min on 60 vCPUs (Intel Xeon).", "Together these used 17 vCPU-hours."]}}